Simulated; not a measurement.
{"material": "amorphous Mg₀.₆Ga₀.₄O₁.₂ on monolayer WSe₂", "family": "amorphous insulators on monolayer channels", "design": {"channel": "WSe2", "host": "Mg", "guest": "Ga", "share": 0.4, "nitrogen": 0}, "what": "one cell of amorphous Mg₀.₆Ga₀.₄O₁.₂", "formula": "Ga24Mg36O72", "method": "Quenched from the melt with the learned potential PET-MAD, which also gave the vibrations, and relaxed with its cell in r²SCAN (our DFT code). The gap with vibrations is from one snapshot, so its difference from the gap at rest is noisy. A gap is at Γ. It passes over one filled level for every 20 anions, and up to as many empty ones that are spread over fewer than ten atoms. The optical permittivity is from r²SCAN in VASP.", "check_against_measurements": {"summary": "This method failed its check, against 20 barriers for holes by photoemission on MoS₂ and WS₂ of one or more layers. A change of insulator was 1.31 eV off (root mean square), where 0.5 was allowed and predicting no change gives 1.28. The values were 1.0 eV off, and the worst, one each of TiO₂ and ZnO, 2.5 eV. Three changes of channel on silica were 0.95 eV off, against 0.57. Six conduction edges by internal photoemission were from 0.4 eV too low to 1.4 eV too high. These figures are from before hydrogen was tethered to the anions in the melt. The channel's gap, which the barrier for electrons subtracts, is unchecked, as are the density, the permittivity and the bonds.", "properties": {}}, "caveats": ["By our own rule, a cell is partly crystallised if its cations' strongest Bragg peak is over half a perfect crystal's. Glassy ones have 0.15 to 0.4 of it, and some lie between.", "The hybrid's gaps of these glasses can miss those of real films by about 2 eV either way. Silica's is 9.9 eV against a measured 8.9 (Afanas'ev and Stesmans, 2000)."], "quench_ps": 14.1, "partly_crystallised": false, "density_g_cm3": 3.823, "optical_permittivity_zz": 3.07, "gap_ev": {"r2scan": 2.942, "hse06": 4.009, "dielectric_dependent_pbe0": 5.473, "dielectric_dependent_pbe0_with_vibrations": 5.229}, "cations": {"Ga": {"anions_around": 4.208, "median_bond_angstrom": 1.865}, "Mg": {"anions_around": 4.556, "median_bond_angstrom": 2.022}}, "largest_force_left_ev_angstrom": 0.035, "structure_from_learned_potential": {"lattice_angstrom": [[11.699, 0.0, 0.0], [0.0, 11.699, 0.0], [0.0, 0.0, 11.699]], "sites_fractional": [["Mg", 0.4849, 0.3164, 0.4784], ["Ga", 0.5458, 0.3646, 0.7953], ["O", 0.1809, 0.2512, 0.6954], ["O", 0.7973, 0.2725, 0.374], ["O", 0.599, 0.8814, 0.1747], ["O", 0.318, 0.3256, 0.5112], ["Mg", 0.0071, 0.3148, 0.6825], ["Mg", 0.3424, 0.3114, 0.6817], ["Ga", 0.4426, 0.2423, 0.968], ["O", 0.1021, 0.1659, 0.946], ["O", 0.5621, 0.1067, 0.9716], ["Ga", 0.9224, 0.7616, 0.8806], ["O", 0.5614, 0.7268, 0.7457], ["Mg", 0.4195, 0.7632, 0.5189], ["O", 0.852, 0.1877, 0.0177], ["O", 0.242, 0.021, 0.795], ["Mg", 0.2059, 0.1942, 0.5229], ["O", 0.0129, 0.2176, 0.532], ["Ga", 0.1458, 0.7307, 0.4692], ["O", 0.1996, 0.9682, 0.2025], ["O", 0.9638, 0.6954, 0.7334], ["O", 0.9327, 0.3785, 0.8433], ["O", 0.8205, 0.5562, 0.4211], ["Ga", 0.5818, 0.506, 0.5888], ["O", 0.7051, 0.4417, 0.2093], ["O", 0.9811, 0.2124, 0.2396], ["O", 0.8886, 0.0476, 0.393], ["Mg", 0.4881, 0.5508, 0.3338], ["Mg", 0.7307, 0.701, 0.4182], ["O", 0.9844, 0.4743, 0.6305], ["Mg", 0.7165, 0.7094, 0.7088], ["Mg", 0.2732, 0.9698, 0.3895], ["Ga", 0.4969, 0.8654, 0.7448], ["O", 0.5842, 0.4541, 0.4374], ["O", 0.3225, 0.5377, 0.3647], ["Ga", 0.7734, 0.8473, 0.169], ["Mg", 0.602, 0.8955, 0.348], ["Ga", 0.5734, 0.3521, 0.175], ["Mg", 0.3326, 0.3792, 0.2581], ["Mg", 0.8727, 0.0247, 0.9591], ["O", 0.2088, 0.2269, 0.1983], ["O", 0.4825, 0.8921, 0.903], ["Mg", 0.9661, 0.5379, 0.3435], ["Ga", 0.2511, 0.9293, 0.652], ["O", 0.3358, 0.1383, 0.0106], ["Mg", 0.6376, 0.1422, 0.7384], ["Ga", 0.8542, 0.0769, 0.7106], ["Ga", 0.0785, 0.5795, 0.6993], ["O", 0.3825, 0.7809, 0.1413], ["Mg", 0.3127, 0.0912, 0.167], ["O", 0.3188, 0.3736, 0.9639], ["Mg", 0.4317, 0.613, 0.7479], ["O", 0.6626, 0.2175, 0.152], ["O", 0.5226, 0.3676, 0.6387], ["Ga", 0.7918, 0.541, 0.1296], ["O", 0.9982, 0.67, 0.9811], ["O", 0.3621, 0.8196, 0.6768], ["O", 0.9346, 0.8489, 0.1913], ["O", 0.8129, 0.7415, 0.576], ["O", 0.3048, 0.0414, 0.5545], ["O", 0.9389, 0.9775, 0.6235], ["Mg", 0.6858, 0.2287, 0.9807], ["O", 0.5657, 0.6951, 0.3228], ["Ga", 0.9639, 0.8192, 0.6219], ["Mg", 0.8196, 0.2142, 0.1983], ["Mg", 0.2998, 0.5061, 0.537], ["Ga", 0.9526, 0.2667, 0.3939], ["Ga", 0.2699, 0.4785, 0.8599], ["O", 0.5271, 0.8858, 0.4943], ["O", 0.974, 0.1626, 0.7712], ["Mg", 0.409, 0.047, 0.8716], ["Ga", 0.2109, 0.588, 0.2625], ["O", 0.7501, 0.6959, 0.1128], ["O", 0.4422, 0.2385, 0.8064], ["O", 0.1339, 0.07, 0.4135], ["O", 0.0467, 0.3605, 0.0458], ["O", 0.1694, 0.6918, 0.1445], ["Mg", 0.7756, 0.4341, 0.8152], ["Mg", 0.1728, 0.6665, 0.9692], ["O", 0.2753, 0.8101, 0.4406], ["O", 0.6478, 0.0581, 0.314], ["O", 0.7567, 0.0385, 0.8288], ["Mg", 0.9852, 0.498, 0.9597], ["Ga", 0.6859, 0.6605, 0.9661], ["Ga", 0.531, 0.742, 0.1745], ["Mg", 0.8589, 0.5717, 0.5835], ["O", 0.2285, 0.8274, 0.9698], ["O", 0.4547, 0.601, 0.571], ["O", 0.3339, 0.6154, 0.9173], ["Mg", 0.6283, 0.0487, 0.1413], ["Mg", 0.0947, 0.0927, 0.2503], ["O", 0.7592, 0.8345, 0.3326], ["O", 0.7553, 0.9637, 0.0578], ["Ga", 0.1367, 0.1408, 0.7958], ["O", 0.397, 0.0437, 0.2991], ["Mg", 0.2071, 0.2651, 0.0286], ["O", 0.1231, 0.5393, 0.85], ["O", 0.3167, 0.4747, 0.7135], ["Mg", 0.7362, 0.1252, 0.4487], ["Mg", 0.9981, 0.7037, 0.1491], ["O", 0.7766, 0.5234, 0.9664], ["O", 0.7182, 0.534, 0.6724], ["O", 0.5417, 0.6657, 0.0284], ["Mg", 0.461, 0.507, 0.0081], ["O", 0.7631, 0.7551, 0.8665], ["Mg", 0.6407, 0.9595, 0.9265], ["O", 0.6838, 0.2922, 0.8203], ["Mg", 0.1346, 0.9014, 0.8557], ["Ga", 0.237, 0.8365, 0.131], ["O", 0.9734, 0.9077, 0.8938], ["O", 0.5486, 0.3472, 0.0125], ["Mg", 0.4757, 0.0279, 0.5604], ["Mg", 0.4005, 0.7647, 0.9719], ["O", 0.5445, 0.1622, 0.4912], ["O", 0.463, 0.4739, 0.1816], ["O", 0.1196, 0.8536, 0.6893], ["O", 0.5306, 0.5086, 0.8444], ["O", 0.0911, 0.6435, 0.3486], ["O", 0.0184, 0.8252, 0.4726], ["O", 0.2006, 0.4536, 0.1852], ["O", 0.0378, 0.3916, 0.3522], ["Ga", 0.9692, 0.2581, 0.9416], ["Ga", 0.5136, 0.1352, 0.3394], ["O", 0.5162, 0.0215, 0.7232], ["Mg", 0.9135, 0.8855, 0.3529], ["Ga", 0.0003, 0.0561, 0.4993], ["O", 0.4749, 0.2835, 0.2939], ["O", 0.1755, 0.6217, 0.5825], ["Ga", 0.083, 0.3455, 0.2037], ["O", 0.9373, 0.5474, 0.1782], ["Mg", 0.7323, 0.4243, 0.3724], ["O", 0.7521, 0.1414, 0.6147]]}, "structure_after_r2scan": {"lattice_angstrom": [[11.761, 0.203, -0.13], [0.203, 11.688, 0.093], [-0.13, 0.093, 11.698]], "sites_fractional": [["Mg", 0.4837, 0.3165, 0.4797], ["Ga", 0.5401, 0.3631, 0.7951], ["O", 0.1788, 0.2524, 0.6941], ["O", 0.7967, 0.2727, 0.3728], ["O", 0.597, 0.8835, 0.1747], ["O", 0.3167, 0.3258, 0.5122], ["Mg", 0.0064, 0.3158, 0.679], ["Mg", 0.3363, 0.31, 0.6812], ["Ga", 0.4374, 0.2447, 0.97], ["O", 0.1015, 0.1688, 0.9443], ["O", 0.5588, 0.108, 0.9719], ["Ga", 0.925, 0.7642, 0.8814], ["O", 0.5651, 0.7252, 0.7501], ["Mg", 0.4189, 0.7645, 0.523], ["O", 0.8512, 0.19, 0.0156], ["O", 0.2424, 0.0211, 0.7984], ["Mg", 0.2024, 0.1952, 0.5212], ["O", 0.0115, 0.2134, 0.532], ["Ga", 0.1466, 0.7313, 0.4693], ["O", 0.2, 0.965, 0.2037], ["O", 0.9708, 0.7005, 0.7368], ["O", 0.9289, 0.3803, 0.8389], ["O", 0.8205, 0.5524, 0.4206], ["Ga", 0.5839, 0.5023, 0.5874], ["O", 0.7165, 0.4305, 0.2015], ["O", 0.9775, 0.2143, 0.2371], ["O", 0.8895, 0.0471, 0.3908], ["Mg", 0.4889, 0.5559, 0.3326], ["Mg", 0.7325, 0.7001, 0.4164], ["O", 0.9912, 0.4779, 0.6282], ["Mg", 0.7179, 0.7097, 0.706], ["Mg", 0.2723, 0.9687, 0.3912], ["Ga", 0.4973, 0.8647, 0.7501], ["O", 0.5844, 0.4523, 0.4359], ["O", 0.3272, 0.5365, 0.3645], ["Ga", 0.772, 0.8469, 0.169], ["Mg", 0.5999, 0.8953, 0.3481], ["Ga", 0.5765, 0.3507, 0.1734], ["Mg", 0.3413, 0.3877, 0.2552], ["Mg", 0.8695, 0.0246, 0.9616], ["O", 0.201, 0.2198, 0.1955], ["O", 0.4814, 0.893, 0.9059], ["Mg", 0.9687, 0.5347, 0.3504], ["Ga", 0.2507, 0.9307, 0.6568], ["O", 0.336, 0.1384, 0.013], ["Mg", 0.637, 0.146, 0.7268], ["Ga", 0.8549, 0.0804, 0.7102], ["Ga", 0.082, 0.5811, 0.6989], ["O", 0.3847, 0.7757, 0.1422], ["Mg", 0.3088, 0.0876, 0.1677], ["O", 0.314, 0.3703, 0.9676], ["Mg", 0.4343, 0.615, 0.7468], ["O", 0.6629, 0.2141, 0.15], ["O", 0.5252, 0.3656, 0.6375], ["Ga", 0.7963, 0.5401, 0.1287], ["O", 0.9992, 0.6668, 0.9834], ["O", 0.3644, 0.8187, 0.6805], ["O", 0.9327, 0.8479, 0.1911], ["O", 0.8141, 0.7377, 0.5752], ["O", 0.3027, 0.0395, 0.557], ["O", 0.9336, 0.9765, 0.6227], ["Mg", 0.6821, 0.224, 0.9781], ["O", 0.5745, 0.6922, 0.32], ["Ga", 0.9647, 0.8198, 0.6225], ["Mg", 0.818, 0.2318, 0.1929], ["Mg", 0.3028, 0.5073, 0.538], ["Ga", 0.952, 0.2626, 0.3911], ["Ga", 0.2744, 0.4794, 0.8608], ["O", 0.5245, 0.8826, 0.493], ["O", 0.9749, 0.1633, 0.7664], ["Mg", 0.4089, 0.0505, 0.8742], ["Ga", 0.208, 0.5851, 0.2662], ["O", 0.7506, 0.6967, 0.112], ["O", 0.4371, 0.2408, 0.8076], ["O", 0.131, 0.0676, 0.413], ["O", 0.042, 0.3623, 0.0463], ["O", 0.1696, 0.6912, 0.1481], ["Mg", 0.7672, 0.4331, 0.8184], ["Mg", 0.1738, 0.6641, 0.9737], ["O", 0.2741, 0.8078, 0.4407], ["O", 0.6426, 0.057, 0.3165], ["O", 0.7571, 0.0434, 0.827], ["Mg", 0.9868, 0.4982, 0.9503], ["Ga", 0.6889, 0.6673, 0.963], ["Ga", 0.5368, 0.7429, 0.1712], ["Mg", 0.8575, 0.5676, 0.5829], ["O", 0.227, 0.8246, 0.9718], ["O", 0.4563, 0.6014, 0.5725], ["O", 0.3363, 0.6138, 0.9204], ["Mg", 0.6271, 0.0493, 0.1416], ["Mg", 0.0921, 0.0913, 0.2484], ["O", 0.7599, 0.8346, 0.3324], ["O", 0.7519, 0.9631, 0.0554], ["Ga", 0.1357, 0.143, 0.7954], ["O", 0.3926, 0.0451, 0.3048], ["Mg", 0.2032, 0.2643, 0.0289], ["O", 0.1259, 0.5386, 0.8503], ["O", 0.3211, 0.4742, 0.7153], ["Mg", 0.7399, 0.1245, 0.4437], ["Mg", 0.9978, 0.7018, 0.1507], ["O", 0.7773, 0.526, 0.9656], ["O", 0.7188, 0.5328, 0.6705], ["O", 0.546, 0.6693, 0.0243], ["Mg", 0.4703, 0.5134, 0.0068], ["O", 0.7671, 0.7574, 0.863], ["Mg", 0.64, 0.9652, 0.9211], ["O", 0.6803, 0.2906, 0.82], ["Mg", 0.1328, 0.9041, 0.857], ["Ga", 0.238, 0.8329, 0.1335], ["O", 0.9733, 0.909, 0.8968], ["O", 0.5445, 0.3472, 0.0118], ["Mg", 0.4732, 0.0243, 0.5611], ["Mg", 0.398, 0.7662, 0.972], ["O", 0.5372, 0.1595, 0.4954], ["O", 0.4703, 0.4794, 0.1809], ["O", 0.1209, 0.859, 0.691], ["O", 0.5328, 0.5075, 0.8431], ["O", 0.0909, 0.6402, 0.3535], ["O", 0.0177, 0.8258, 0.4743], ["O", 0.1991, 0.4508, 0.19], ["O", 0.0396, 0.3851, 0.3547], ["Ga", 0.9663, 0.2603, 0.9421], ["Ga", 0.5087, 0.1344, 0.3428], ["O", 0.5207, 0.0197, 0.7243], ["Mg", 0.912, 0.8858, 0.3516], ["Ga", 0.0005, 0.0519, 0.4999], ["O", 0.477, 0.2844, 0.2912], ["O", 0.179, 0.6239, 0.5858], ["Ga", 0.0828, 0.344, 0.205], ["O", 0.9381, 0.549, 0.186], ["Mg", 0.732, 0.4257, 0.3699], ["O", 0.7527, 0.1458, 0.6095]]}, "run_times": ["r²SCAN and HSE06 on the channel in our DFT code, 2 runs (3 to 12 atoms): 24 to 45 s each on 16 vCPUs (AMD EPYC, Intel Xeon).", "melt, quench and vibrations of the glass with PET-MAD, 6 runs (132 atoms): 2,598 to 3,046 s each on 4 vCPUs (AMD EPYC).", "r²SCAN relaxation of the glass in our DFT code, 6 runs (132 atoms): 172 to 951 s each on 16 vCPUs (AMD EPYC, Intel Xeon).", "levels of the glass in our DFT code, once with HSE06 and twice with dielectric-dependent PBE0, 6 runs (132 atoms): 370 to 1,791 s each on 16 vCPUs (AMD EPYC, Intel Xeon).", "melt and quench of the film with PET-MAD, 16 runs (166 atoms): 1,949 to 3,165 s each on 4 vCPUs (AMD EPYC).", "relaxation of the sheet on the film with PET-MAD and D3, 16 runs (202 atoms): 520 to 749 s each on 4 vCPUs (AMD EPYC).", "r²SCAN+rVV10 relaxation of the stack in our DFT code, 16 runs (202 atoms): 81 to 193 s each on 16 vCPUs (AMD EPYC, Intel Xeon)."]}